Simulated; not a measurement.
{"formula": "Gd2CuGa3", "space_group": "P3m1", "property": "Bader charges", "method": {"name": "r²SCAN, with Bader's analysis of the density", "program": "our DFT code", "known_error": "In our tests on over 100 crystals, our DFT code's and VASP's mean charges of an element differed by 0.01 e in the median, and by about 0.3 e at most, in perchlorates, where our DFT code's match a calculation with all the electrons."}, "notes": ["A Bader charge is not an oxidation state: in a salt it's usually smaller, and in an alloy it also counts how the atoms share the space.", "Our own script averages the atoms' charges, and gives any maximum of the density on a bond between two like atoms of a non-metal or metalloid to those atoms.", "Electrons between the atoms, as in an electride, count as an atom's unless the density has a maximum there.", "The remaining notes are on the crystal's structure and ground state.", "r²SCAN can choose the wrong magnetic order in a metal."], "caution": "The crystal's structure or ground state is in some doubt; see the notes after the results.", "structure": {"cell": {"a": 4.359, "c": 7.366}, "sites": [["Gd", "1a", 0, 0, 0], ["Gd", "1a", 0, 0, 0.4685], ["Cu", "1b", "1/3", "2/3", 0.2031], ["Ga", "1b", "1/3", "2/3", 0.7762], ["Ga", "1c", "2/3", "1/3", 0.2508], ["Ga", "1c", "2/3", "1/3", 0.6901]], "relaxed_in": "r²SCAN", "starting_structure": "a calculated one, made by putting other elements into a structure from the Materials Project or the Crystallography Open Database and relaxing it with the learned potential PET-OMat"}, "values": {"mean_charges_e": {"Gd": 1.46, "Cu": -0.74, "Ga": -0.73}, "mean_basin_volumes_Å3": {"Gd": 18.3, "Cu": 18.5, "Ga": 22.0}}, "ground_state": {"method": "r²SCAN", "program": "our DFT code", "energy_above_hull_meV_per_atom": 6, "magnetic_order": "antiferromagnetic"}, "notes_on_the_results": {"notes": ["The remaining notes are on the crystal's structure and ground state.", "Another structure of this formula, one built by analogy with a form of Ho₂NiGa₃, in space group Cm, lies 6 meV per atom below the crystal."]}, "run_times": {"this_property": ["Our DFT code, r²SCAN single point with Bader charges (12 atoms, 486 k-points, spin-polarised): 1.9 min on 16 vCPUs (Intel Xeon)."]}}